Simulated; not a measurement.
{"step": "Si–H → bare Si + H on a nearby anion", "site": "a dangling bond on Si, backed by two O and one Si", "place": "1.4 Å into the amorphous SiO₂ from interface 1, strained Si₀.₇₅Ge₀.₂₅(110) under SiO₂", "stack": "SiO₂ on strained Si₀.₇₅Ge₀.₂₅(110)", "series": ["the step X–H → bare X + H on a nearby anion (X is the site's own atom), at the dangling bonds in a stack of SiO₂ on strained Si₀.₇₅Ge₀.₂₅(110)", "X–H → bare X + H on a nearby anion (X is the site's own atom), at the dangling bond that H123 leaves in a stack of SiO₂ on Si(110), and in stacks of the same bonding, by the channel's share of Ge"], "model": "The clean cell has 231 atoms and is 10.9 × 11.5 Å in the plane. It repeats 19 Å of Si₀.₇₅Ge₀.₂₅ and 12 Å of amorphous SiO₂, with no vacuum. In the plane the Si₀.₇₅Ge₀.₂₅ has r²SCAN's lattice constant of Si (a = 5.444 Å). The alloy has its share of Ge in each plane, at random, but its atoms that bond to the film's anions are all Si, and so are those that bear H. Its band edges are those of a 16-atom cell, which in r²SCAN lay within 0.06 eV (about 10% of the gap) of the mean of six random 64-atom ones. The film is one small, fully bonded network of about 2.3 g/cm³, which stands in for the glass. The channel's atoms with one, two and three bonds to O number 10, 1 and 0 at interface 1, and 10, 0 and 0 at interface 2. The cell has the bonds of a model of SiO₂ on Si(110). That is one of 48 networks that were annealed by switching bonds under a model of springs, with six H atoms on chosen sorts of site. The learned potential PET-MAD relaxed the lowest, and r²SCAN chose among eight for a low energy, a clean gap, a small field in the channel and a usual density. The cell was aged until 47 anneals and pushes with PET-MAD proposed nothing that r²SCAN put 0.01 eV lower. r²SCAN then relaxed its atoms and its period. A real interface has many local structures, and this is only one.", "method": "Plane-wave PAW DFT in our DFT code, with waves that fade out about a cutoff of 510 eV and end at 561, the one k-point (¼, ¼, ¼) and 0.01 eV of Gaussian smearing. A model of springs sketched routes for this step, with its possible partners and the sides from which they meet. A learned potential followed those, and proposed 2 routes. The meta-GGA r²SCAN took a single point at each one's top, and relaxed the ends of each, with all atoms free in a fixed lattice. It ran a climbing-image nudged elastic band of five inner images on 2 of them, and the one with about the lowest top is given, with a preference for the named bonds and for low ends. The screened hybrid HSE06 then relaxed that route's ends and band again. The values in the double range-separated hybrid HISS are single points on HSE06's structures. The values in the GGA RPBE are single points on r²SCAN's structures. The periodic images of each stage's fitted dipole are removed by this study's own model of layered dielectrics. Every functional's start, top and end were solved with a search for lower electronic states. This is one step at one site of one model, and another mechanism can be lower. The energies have no vibrations, tunnelling or temperature.", "known_errors": "Against 10 measured activation energies of H₂'s reaction with dangling bonds and of the H's loss, with zero-point terms, HSE06 was 0.35 eV off on average (16% of their size). That missed our marks, but beat predicting no change between like cases. The others' mean misses were: HISS 0.36 eV (17%), r²SCAN 0.39 eV (18%). At the Si and Ge of a channel, its barriers counted from H₂ in the gas were on average 0.33 eV too low (21%), and its energies to free an H atom 0.48 eV too high (18%). Some of the measured barriers count from H₂ dissolved in the oxide, which could move that first error by 0.1 eV (6%) either way. Those are all in Si, SiGe, SiC or SiO₂, and no other material's, passivant's or step's energy was checked. In 162 cases drawn at random, a wider search from another seed found a top over 0.1 eV lower in r²SCAN for 11, by up to 1.05 eV (65% of its barrier). In 124 cases, VASP's r²SCAN barrier on the same structures differed by 0.01 eV on average (0.9%).", "conventions": "The reaction energy is the end's less the start's. Each is this route's own local minimum, with the reactants or the products side by side, and their lowest form can lie well under it. Atoms keep their numbers in the clean stack, but for added ones and the site's own H, which follow those, and z runs across the layers. Each near atom is given in one periodic image, so a bond may cross the cell's edge. An IAO charge is an atom's charge in our DFT code's intrinsic atomic orbitals.", "bonds_in_HSE06": {"broken": ["Si122–H232"], "formed": ["O228–H232"]}, "barrier_eV": {"HSE06": 3.43, "HISS": 3.74, "r²SCAN": 3.39, "RPBE": 3.11}, "reverse_barrier_eV": {"HSE06": 0.95, "HISS": 1.01, "r²SCAN": 0.84, "RPBE": 0.87}, "reaction_energy_eV": {"HSE06": 2.48, "HISS": 2.72, "r²SCAN": 2.56, "RPBE": 2.24}, "agreement_of_the_functionals": {"spread_of_the_barrier": "0.63 eV, or 18% of HSE06's barrier", "all_give_the_reaction_energy_one_sign": true}, "paths": {"HSE06": {"distance_along_it_angstrom": [0.0, 0.72, 1.34, 2.06, 2.62, 3.12, 3.71], "uncorrected_energy_eV": [0.0, 0.12, 0.99, 3.43, 2.69, 2.53, 2.49], "lengths_angstrom": {"Si122–H232": [1.47, 1.48, 1.49, 1.66, 2.18, 2.4, 2.43], "O228–H232": [2.49, 2.4, 1.99, 1.22, 0.97, 0.97, 0.97]}}, "r²SCAN": {"distance_along_it_angstrom": [0.0, 0.72, 1.36, 2.13, 2.63, 3.23, 3.76], "uncorrected_energy_eV": [0.0, 0.11, 0.93, 3.4, 2.8, 2.6, 2.56], "lengths_angstrom": {"Si122–H232": [1.48, 1.48, 1.49, 1.67, 2.15, 2.41, 2.44], "O228–H232": [2.49, 2.42, 2.01, 1.21, 0.97, 0.97, 0.97]}}}, "hydrogen's_vibrations_in_r²SCAN": {"moving_atoms_with_all_others_held": ["H232"], "harmonic_modes_per_cm": {"start": [753, 838, 2220], "top": ["1443i", 675, 1843], "end": [478, 1163, 3507]}, "zero_point_energy_to_add_eV": {"barrier": {"H": -0.08, "D": -0.057}, "reverse_barrier": {"H": -0.163, "D": -0.115}, "reaction_energy": {"H": 0.083, "D": 0.059}}}, "rates": {"about": "Estimates as (kT/h) exp(−barrier/kT), with any zero-point term above, and with no entropy or tunnelling. They are for atoms that already lie as at that end, so the supply of a reactant isn't in them. A barrier under 0.15 eV has none, nor has a path with no top between its ends, or an end that is held or that lies over a dip. The isotope ratio is from the harmonic partition functions of the modes above. An error of 0.1 eV is a factor of 18 at 125 °C, and of 6 at 400 °C.", "forward at 125 °C": {"log10_per_second": {"HSE06": -29.5, "HISS": -33.4, "r²SCAN": -29.0, "RPBE": -25.4}, "spread_in_decades": 8.0, "rate_over_that_with_D_for_every_moving_H": 2.1}, "forward at 400 °C": {"log10_per_second": {"HSE06": -11.9, "HISS": -14.3, "r²SCAN": -11.6, "RPBE": -9.5}, "spread_in_decades": 4.8, "rate_over_that_with_D_for_every_moving_H": 1.7}, "reverse at 125 °C": {"log10_per_second": {"HSE06": 3.0, "HISS": 2.2, "r²SCAN": 4.3, "RPBE": 4.0}, "spread_in_decades": 2.1, "rate_over_that_with_D_for_every_moving_H": 4.3}, "reverse at 400 °C": {"log10_per_second": {"HSE06": 7.3, "HISS": 6.8, "r²SCAN": 8.1, "RPBE": 7.9}, "spread_in_decades": 1.3, "rate_over_that_with_D_for_every_moving_H": 2.5}}, "electrons_in_HSE06": {"gap of Si₀.₇₅Ge₀.₂₅, eV": 0.9, "start": {"iao_charges": {"H232": -0.16, "Si122": 1.2, "O228": -0.91}}, "top": {"iao_charges": {"H232": 0.27, "Si122": 0.74, "O228": -0.84}, "localised orbitals over the valence edge of Si₀.₇₅Ge₀.₂₅": [{"eV": -0.48, "spin": "both", "filling": 1.0, "largest_shares": {"Si122": 0.18, "H232": 0.12, "Si113": 0.11, "O228": 0.07}}]}, "end": {"iao_charges": {"H232": 0.43, "Si122": 0.6, "O228": -0.75}, "localised orbitals over the valence edge of Si₀.₇₅Ge₀.₂₅": [{"eV": -0.2, "spin": "both", "filling": 1.0, "largest_shares": {"Si122": 0.31, "Si113": 0.17}}]}}, "ends_in_HSE06": {"start": [{"atom": "H232", "bonds_angstrom": {"Si122": 1.474}}, {"atom": "Si122", "bonds_angstrom": {"H232": 1.474, "O228": 1.619, "O189": 1.628, "Si113": 2.335}, "bond_angles_degrees": [104.2, 107.0, 107.0, 111.6, 112.7, 113.6]}, {"atom": "O228", "bonds_angstrom": {"Si154": 1.612, "Si122": 1.619}, "bond_angles_degrees": [148.5]}], "end": [{"atom": "H232", "bonds_angstrom": {"O228": 0.97}}, {"atom": "Si122", "bonds_angstrom": {"O189": 1.659, "O228": 1.984, "Si113": 2.421}, "bond_angles_degrees": [99.4, 99.7, 105.4]}, {"atom": "O228", "bonds_angstrom": {"H232": 0.97, "Si154": 1.698, "Si122": 1.984}, "bond_angles_degrees": [105.6, 109.0, 141.9]}]}, "near_atoms_in_HSE06_angstrom": {"start": {"H232": [-0.98, -1.19, -0.41], "O228": [1.13, 0.11, -0.62], "Si122": [0.33, -1.22, -1.08], "Si154": [1.82, 1.51, -1.02], "O189": [1.07, -2.59, -0.61], "O222": [2.0, 2.32, 0.35], "O163": [-2.42, -0.28, 2.07], "O197": [0.9, 2.44, -1.98], "O193": [-2.31, 0.98, -2.04], "H129": [0.44, 0.04, 3.24], "O128": [0.85, 0.91, 3.24], "Si113": [-0.19, -1.17, -3.35], "O202": [-1.67, -2.99, 1.42], "Si130": [-2.74, -1.87, 1.89], "O227": [3.17, 1.14, -1.85], "Si118": [-1.44, 0.83, -3.43], "O160": [3.27, 0.15, 2.39], "O207": [-4.19, 0.57, -0.3], "Si140": [2.44, 1.12, 3.38], "Si156": [2.11, 3.38, 1.56], "O175": [-3.85, -1.92, 0.7], "Si157": [1.96, -3.81, -1.17], "O205": [-2.24, -3.65, -2.25], "O226": [3.16, -3.19, -2.04], "Si117": [-1.33, -3.21, -3.55]}, "top, those over 0.1 Å from the start": {"H232": [0.0, 0.0, 0.0], "O228": [1.1, 0.15, -0.5], "Si122": [0.14, -1.34, -0.96]}, "end, those over 0.1 Å from the start": {"H232": [0.97, 0.3, 0.6], "O228": [1.1, 0.15, -0.35], "Si122": [-0.04, -1.4, -0.82], "H129": [0.43, 0.1, 3.41], "O128": [0.92, 0.82, 3.01], "Si113": [-0.12, -1.14, -3.23], "O227": [3.09, 1.02, -1.86], "O160": [3.37, 0.17, 2.32]}}, "other_routes_in_r²SCAN": ["Its top lies 0.05 eV over the given one's."], "run_times": ["r²SCAN relaxation in our DFT code (231 atoms): 51 s on 16 vCPUs (AMD EPYC).", "r²SCAN single point with a search for lower states in our DFT code, 4 runs (231 atoms): 121 to 464 s each on 16 vCPUs (AMD EPYC, Intel Xeon).", "sketches of the reaction's routes from a model of springs: 5 s on 2 vCPUs (AMD EPYC).", "searches for saddles and their ends with a learned potential, and not DFT (231 atoms): 11 s on one shared H100.", "r²SCAN single point in our DFT code, 2 runs (231 atoms): 49 to 106 s each on 16 vCPUs (Intel Xeon).", "r²SCAN relaxation of a reaction's end in our DFT code, 4 runs (231 atoms): 88 to 115 s each on 16 vCPUs (AMD EPYC, Intel Xeon).", "r²SCAN elastic band in our DFT code, 2 runs (231 atoms): 1,120 to 1,212 s each on 16 vCPUs (Intel Xeon).", "HSE06 relaxation in our DFT code (231 atoms): 279 s on 16 vCPUs (AMD EPYC).", "HSE06 single point with a search for lower states in our DFT code (231 atoms): 31 s on one H200.", "HSE06 relaxation of a reaction's end in our DFT code, 2 runs (231 atoms): 259 to 301 s each on 16 vCPUs (AMD EPYC 9R45, Intel Xeon).", "HSE06 elastic band in our DFT code (231 atoms): 2,216 s on 32 vCPUs (Intel Xeon).", "HSE06 single point with a search for lower states in our DFT code, 3 runs (231 atoms): 709 to 1,729 s each on 32 vCPUs (AMD EPYC, Intel Xeon).", "HISS single point with a search for lower states in our DFT code, 3 runs (231 atoms): 695 to 1,759 s each on 32 vCPUs (AMD EPYC, Intel Xeon).", "HISS single point with a search for lower states in our DFT code (231 atoms): 48 s on one H200.", "RPBE single point with a search for lower states in our DFT code, 4 runs (231 atoms): 108 to 165 s each on 16 vCPUs (AMD EPYC, Intel Xeon).", "r²SCAN displacements of hydrogen in our DFT code, 3 runs (231 atoms): 138 to 259 s each on 16 vCPUs (AMD EPYC, AMD EPYC 9R45, Intel Xeon)."]}